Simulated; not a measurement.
{"formula": "BaPr2ZnO5", "space_group": "I4/mcm", "property": "dielectric response", "method": {"name": "r²SCAN perturbation theory, at 0 K", "program": "our DFT code", "known_error": "In our tests against measurements, in r²SCAN, electronic permittivities of main-group and closed-shell compounds were typically 4% too high (65 crystals), and static ones from 20 to 40 were 16% off (20, mostly measured at room temperature); in oxides with 4f in the core, three electronic ones were within 7% and four static ones under 30 were 1 to 22% off."}, "notes": ["The indices and the reflectance, at normal incidence, hold well below the gap and above the vibrations, and the polarisability is by Clausius and Mossotti's relation. A single permittivity is a mean over directions, and the single index and the reflectance follow from the mean electronic permittivity. The principal indices are listed lowest first, and the birefringence is their spread.", "Tensors have x along a and y in the plane of a and b, and a Born tensor is that of the atom at its site's listed position, with a row for each direction of the field. An element's sites are numbered in the structure's order.", "The listed frequencies are harmonic, at Γ and transverse, with each degenerate set given once. Stability away from Γ wasn't calculated.", "The remaining notes are on the crystal's structure and ground state.", "Pr is calculated as trivalent, with its 4f electrons held in the core, so their moment and levels are left out. Its PAW file is pslibrary's, regenerated with an added f projector that was set by agreement with VASP.", "Pr's filled 4f level can really lie above the anions' bands, and narrow the gap greatly.", "The gap in r²SCAN is usually too narrow, unless a real 4f level lies inside it."], "caution": "Some of these results are doubtful; see the notes after them.", "structure": {"cell": {"a": 6.831, "c": 11.589}, "sites": [["Ba", "4a", 0, 0, 0.25], ["Pr", "8h", 0.1724, 0.6724, 0], ["Zn", "4b", 0, 0.5, 0.25], ["O", "4c", 0, 0, 0], ["O", "16l", 0.144, 0.644, 0.3677]], "relaxed_in": "r²SCAN", "starting_structure": "a calculated one from the Open Quantum Materials Database"}, "values": {"static_permittivity": 24.7, "electronic_permittivity": 4.46, "ionic_permittivity": 20.3, "refractive_index": 2.11, "principal_refractive_indices": [2.094, 2.121, 2.121], "birefringence": 0.026, "reflectance_below_the_gap": 0.128, "electronic_polarisability_Å3_per_formula_unit": 17.3, "static_permittivity_tensor": [[25.4, 0, 0], [0, 25.4, 0], [0, 0, 23.4]], "electronic_permittivity_tensor": [[4.5, 0, 0], [0, 4.5, 0], [0, 0, 4.39]], "born_charges_e": [{"site": "Ba", "mean": 2.71, "tensor": [[2.53, 0, 0], [0, 2.53, 0], [0, 0, 3.06]]}, {"site": "Pr", "mean": 4.0, "tensor": [[4.24, 0.25, 0], [0.25, 4.24, 0], [0, 0, 3.52]]}, {"site": "Zn", "mean": 2.0, "tensor": [[1.69, 0, 0], [0, 1.69, 0], [0, 0, 2.61]]}, {"site": "O1", "mean": -2.65, "tensor": [[-2.97, 0.18, 0], [-0.18, -2.97, 0], [0, 0, -2.01]]}, {"site": "O2", "mean": -2.51, "tensor": [[-2.43, -0.22, -0.29], [-0.22, -2.43, -0.29], [-0.24, -0.24, -2.68]]}], "infrared_active_frequencies_cm-1": [97, 106, 148, 180, 203, 205, 221, 258, 288, 322, 400, 570, 571], "permittivity_that_each_adds": [0.91, 2.88, 1.7, 6.24, 2.0, 1.63, 2.25, 1.55, 0.0, 0.54, 0.02, 0.28, 0.26], "other_optical_frequencies_cm-1": [71, 80, 89, 100, 120, 150, 158, 164, 165, 171, 182, 211, 239, 258, 258, 263, 280, 356, 365, 387, 496, 608, 623, 643], "highest_polar_longitudinal_frequency_cm-1": 650}, "ground_state": {"method": "r²SCAN", "program": "our DFT code", "energy_above_hull_meV_per_atom": 0, "magnetic_order_without_4f_moments": "none"}, "notes_on_the_results": {"notes": ["The k-mesh may be coarse for the vibrations. It wasn't refined further, since a small error in their forces would change the static permittivity by under 4%.", "Of the 20.3 that the ions add to the mean permittivity, 6.24 comes from the vibration at 180 cm⁻¹ (kinetic energy 50% Pr and 44% O), 2.88 from that at 106 cm⁻¹ (71% Ba and 14% O) and 2.25 from that at 221 cm⁻¹ (85% O). The lowest vibration that adds 0.1 or more is at 97 cm⁻¹ (70% Ba and 26% Pr), and adds 0.91. The polar vibrations' mean frequency, weighted by what each adds and taken over inverse squares, is 160 cm⁻¹.", "The lowest optical vibration's kinetic energy is 78% Ba and 21% Pr, and the highest one's 100% O.", "The structure's symmetry forbids piezoelectricity."]}, "run_times": {"this_property": ["Our DFT code, r²SCAN DFPT Γ-point phonons, permittivity and Born charges with their ground state (18 atoms, 32 k-points, 64-point k-mesh for the field's response in a reduced basis): 4.2 min on 16 vCPUs (AMD EPYC)."]}}